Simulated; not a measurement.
{"formula": "TlPbO2Br", "space_group": "P2_1/m", "property": "band gap", "method": {"name": "HSE06, without phonons or spin–orbit coupling, but for the values that name the coupling", "program": "dft", "known_error": "In our tests on 150 semiconductors to which it gave 1 to 4 eV, HSE06 missed the measured gap by 0.3 eV on average, and was up to about 1 eV too narrow in ionic ones."}, "notes": ["The change that spin–orbit coupling makes to the gap is from HSE06 made self-consistent with it.", "Coordinates of k are in the reciprocal axes of the conventional cell."], "caution": "The crystal's structure or ground state is in some doubt; see the notes after the results.", "values": {"band_gap_eV": 2.0, "gap_type": "indirect", "valence_top_at": "zone-boundary point k = (0.5, 0, 0.5)", "conduction_bottom_at": "Γ", "least_direct_gap_eV": 2.09, "least_direct_gap_at": "Γ", "band_gap_with_spin_orbit_eV": 1.96, "least_direct_gap_with_spin_orbit_eV": 2.07}, "structure": {"cell": {"a": 6.376, "b": 4.119, "c": 8.141, "beta": 79.85}, "sites": [["Tl", "2e", 0.1312, 0.25, 0.114], ["Pb", "2e", 0.2053, 0.25, 0.5817], ["Br", "2e", 0.5233, 0.25, 0.1816], ["O", "2e", 0.0179, 0.25, 0.8718], ["O", "2e", 0.981, 0.25, 0.3805]], "relaxed_in": "r²SCAN+rVV10", "starting_structure": "a calculated one from the Alexandria database"}, "ground_state": {"method": "r²SCAN+rVV10", "program": "dft", "energy_above_hull_meV_per_atom": 41, "band_gap_eV": 1.39, "band_gap_with_spin_orbit_eV": 1.36, "magnetic_order": "none"}, "notes_on_the_results": {"notes": ["The remaining notes are on the crystal's structure and ground state.", "The crystal's relaxation moved far from the starting structure."]}, "run_times": {"this_property": ["HSE06 single point with band energies, 2 runs (10 atoms): 8 s (18 k-points, bands at 1 k-point) and 32 s (80 k-points, bands at 3 k-points) on 16 vCPUs (Intel Xeon).", "HSE06+SOC single point with band energies (10 atoms, 18 k-points, bands at 1 k-point): 27 s on 16 vCPUs (AMD EPYC).", "Together these used 18 vCPU-minutes."]}}